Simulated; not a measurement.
{"formula": "Ti2Pd3", "space_group": "Cmcm", "property": "optical response and colour of a metal", "method": {"name": "r²SCAN", "program": "dft", "known_error": "In our tests on 21 metals, its reflectance near 633 nm missed the measured one by 4 percentage points in the median, but by 19 to 28 in copper, TiN and AuAl₂, and in an earlier test by 38 in VN."}, "notes": ["The spectrum is that of independent particles, without local fields or spin–orbit coupling. The free electrons' damping isn't calculated, but taken as 0.1 eV. The transitions between bands are smeared by 0.1 eV, and their lifetimes, which would smooth peaks and dips, are left out.", "A reflectance is a flat surface's at normal incidence, and the colour is that of its mirror reflection in daylight. They and ε are means over polarisations. The film is free-standing and has that mean ε, and the sunlight is AM1.5G. The sphere is far smaller than the wavelength, and a value for a range is a mean over photon energy. The dip is the lowest clear local minimum from 390 to 750 nm, and its place is only rough.", "The lowest plasmon is taken as the first energy at which ε₁ rises through zero with an ε₂ under 2, or under 5 if that zero is sharp. The strongest peak of energy loss can lie far higher. Over 8 eV ε₁ often grazes zero, so the plasmon can be many eV wide, and another zero could have counted. Its energy hasn't been tested against measurement."], "values": {"unscreened_plasma_energy_of_free_electrons_eV": 3.06, "least_unscreened_plasma_energy_over_polarisations_eV": 2.7, "polarisation_of_plasmon_and_onset": "along c", "lowest_plasmon_eV": 10.8, "interband_onset_eV": null, "reflectance_percent": {"450 nm": 47, "550 nm": 49, "633 nm": 46, "650 nm": 46}, "permittivity_at_633_nm": {"ε1": 9.1, "ε2": 17}, "dip_in_reflectance": {"wavelength_nm": 730, "reflectance_percent": 45}, "interband_ε2": {"0.5 eV": 70, "0.75 eV": 48, "1 eV": 25, "1.25 eV": 19, "1.5 eV": 15, "2 eV": 17, "3 eV": 18, "5 eV": 9.6}, "colour_CIELAB": {"L*": 75, "a*": -3, "b*": 1, "C*": 3}, "sunlight_absorbed_by_an_opaque_piece_percent": 47, "daylight_through_a_10_nm_film_percent": 23, "width_of_hyperbolic_range_eV": 0.0, "absorption_of_a_small_sphere_in_water_um2_per_um3": {"400 to 700 nm": 10, "700 to 1350 nm": 6.5}, "mean_interband_ε2_from_800_to_2500_nm": 33}, "structure": {"cell": {"a": 14.292, "b": 4.689, "c": 4.599}, "sites": [["Ti", "8g", 0.108, 0.2304, 0.25], ["Pd", "4c", 0, 0.704, 0.25], ["Pd", "8g", 0.1946, 0.7192, 0.25]], "relaxed_in": "r²SCAN", "starting_structure": "a measured one from the Crystallography Open Database"}, "ground_state": {"method": "r²SCAN", "program": "dft", "energy_above_hull_meV_per_atom": 0, "magnetic_order": "none"}, "notes_on_the_results": {"notes": ["The DFT code found the electrons' ground state again for the spectrum, with its own PAW datasets, at the structure that an earlier build had relaxed. The spectrum's ε₁ includes, at each photon energy, the part from the empty bands above those that are summed, and from the atoms' cores where their datasets allow that.", "The free electrons' plasma energy is 3.06 eV (2.7 along a, 3.1 along b and 3.3 along c). The plasmon is given for light polarised along c, where the crystal conducts best. That polarisation's ε₁ first rises through zero at 1.56 eV, but with an ε₂ of 15 that is too damped to count as a plasmon. The lowest zero that is sharp, or has little loss, is the plasmon at 10.80 eV.", "Up to 8 eV, the mean ε₂ of the transitions between bands has a local peak of 24 at 3.7 eV. For light polarised along c, the ε₂ of the transitions between bands is already over 1 at 0.3 eV, the lowest energy that is looked at, so no onset is given. A clear window, in which it stays under 1 just above the plasmon, is looked for only where the plasmon lies under 5 eV.", "At 633 nm, depending on the polarisation, it reflects 52% along a, 42% along b and 42% along c, a contrast of 9 points by the unrounded values.", "The absorption of a small sphere of it in water has no strong, clear peak between 0.5 and 5 eV, but rises to 52 μm² per μm³ by 5 eV. The sphere's plasmon needs ε₁ near −3.5 and a small ε₂.", "From 0.95 eV to 1.56 eV, ε₁ is negative for one polarisation and positive for another, and that is the widest of several such stretches. But to count as hyperbolic it has to be larger in size than ε₂ in both, and no such range is 0.05 eV wide. Within that stretch it comes nearest at 1.14 eV, where ε is 8.4 + 17i along a, −11 + 25i along b and −10 + 22i along c.", "ε₁ only grazes zero at the plasmon of 10.80 eV, so a small change in ε₁ would remove that crossing. At energies just above the plasmon it stays under 0.03, and it turns negative again at 11.03 eV. Its widest positive stretch after that is from 11.29 eV to the spectrum's end, at 24.00 eV."]}, "run_times": {"this_property": ["r²SCAN single point with independent-particle optics (10 atoms, 378 k-points, 99 empty bands, k·p interpolation between 189 of the k-points): 1.8 min on 16 vCPUs (Intel Xeon)."]}}